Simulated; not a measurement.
{"material": "amorphous SiO₂/largely crystalline HfO₂ with an oxide layer of Nd, at 3.6×10¹⁴ cations/cm²", "family": "thinner and thicker dipole layers between amorphous silica and largely crystalline hafnia", "design": {"dopant": "Nd", "codopant": null, "share": 50, "cations": 4}, "added_cations_1e14_per_cm2": {"Nd": 3.63}, "method": "Learned potentials made this structure. NEP89 quenched the two films, and PET-MAD relaxed them, and then, with every mass set to 25 u, melted the middle of the stack at 5000 K, held it at 3200 K for 4.5 ps, cooled it to 1400 K in 9 ps and then to 100 K, and relaxed it. r²SCAN in our DFT code at 500 eV (PAW, Γ point, dipole correction) then relaxed it for up to 12 steps, towards 0.12 eV/Å. Atoms tagged 0 stayed where the potentials put them, and those tagged 2 moved as one body. The undoped stacks' and crystalline oxides' values were calculated beforehand in our DFT code, with the same PAW files. A threshold shift is the vacuum step of a blank, which is the same stack with a layer of HfO₂, less this stack's. The learned potential is poor for open 4f shells, so it melted La in place of Nd, and only the DFT relaxation tells the two apart. There Nd is trivalent, with its 4f electrons held in the core, so their levels are left out of the gap. The blank's layer has as many cations as this one. What HSE06 adds to the blank is taken from a blank with eight. No cell was tested for whether bonds still join the silica to the hafnia.", "check_against_measurements": "At this dose the method failed its check. With La, Al and Y, mean shifts from the blank were 0.165 V off, where predicting no shift gives 0.166, though the three came out in the measured order. From the stack with no layer, which wasn't the check's zero, they were 0.05 V off. The measured values were interpolated or scaled from other doses, and the other elements and quantities are unchecked at this one. No measured shift was compared for Nd.", "limits": "There is no silicon channel, gate metal or fixed charge, and the layer was put at the interface by hand. The potentials have no explicit long-range electrostatics. PET-MAD's energies favour large dipoles more than r²SCAN's do, so it probably exaggerates differences between layers. The slab's free faces can set its gap. The melt's height is fixed by an assumed volume for each oxide, which the added thickness mostly repeats.", "note": "This is one small glass. Its step scatters from glass to glass by 0.6 to 1.2 V, depending on the layer, so only the mean of many is a prediction. A state's shares are as our DFT code divides it among the atoms, and another division would give other shares.", "caution": "Some of these results are doubtful; see the notes after them.", "zero_of_the_shifts": "The blank only adds HfO₂ to HfO₂, which should shift nothing, yet its vacuum step lies 0.21 ± 0.05 V from that of the stack with no layer, for an unknown cause. So the zero of these shifts is unsure by about that much, and those from the blank were mostly more negative than the measured ones.", "threshold_shift_of_all_cells_V": {"mean": -0.3, "standard_error": 0.073, "cells": 127, "mean_from_the_stack_with_no_layer": -0.086}, "r2SCAN": {"vacuum_step_hafnia_less_silica_eV": -0.071, "slab_gap_eV": 3.875, "highest_filled_state_shares": {"O": 0.96, "Si": 0.0, "Hf": 0.04, "Nd": 0.0}, "lowest_empty_state_shares": {"O": 0.59, "Si": 0.14, "Hf": 0.05, "Nd": 0.22}, "threshold_shift_V": -1.567, "largest_force_left_eV_per_angstrom": 0.07, "dopants": {"Nd": {"effective_coordination_number": 4.98, "oxygen_bond_angstrom": 2.393, "share_of_its_oxygens_on_Si": 0.5, "share_of_its_oxygens_on_Hf": 0.78}}, "Si_O_Si_bridges": 40, "oxygens_on_one_Si": 16, "O_O_bonds": 0}, "HSE06_on_that_structure": {"vacuum_step_hafnia_less_silica_eV": -0.128, "slab_gap_eV": 4.873}, "structure_from_the_learned_potentials": {"cell_angstrom": [10.5, 10.5, 28.0], "elements": "O O Si O Si O Si O O O O Si O Si O O Si O O O O O O Si O O O O Si O O O Si Si Si O O Si O O Si O Si O O Si Si O O Si O Si Si O Si Si O O O O O O O O O O O Si O O Si Si O O Hf Hf O O O Hf Hf O O O O Hf Hf O Hf O Hf Hf O O O O O O O Hf Hf O O O O O O O O O Hf Hf O O O Hf Hf O O Hf O Hf O O O O Hf O Hf Hf O Hf Hf O O O O O Hf O Hf O O O Nd O O Nd O O O O Nd Nd", "tags": "0000110011101101010100000011000010000101101100111010111101000110010010101112212211121221222121112122111121111221121212222122211122211222121212211111111111", "positions_angstrom": [[2.664, 7.051, 7.534], [5.564, 3.476, 8.006], [6.219, 0.589, 7.036], [2.446, 10.055, 8.946], [3.135, 4.256, 13.586], [8.29, 0.019, 10.454], [6.163, 3.412, 6.505], [1.375, 8.033, 5.502], [8.376, 4.928, 15.44], [7.082, 6.977, 10.189], [0.608, 5.765, 11.414], [8.824, 4.387, 7.323], [4.074, 5.547, 13.358], [3.339, 10.01, 14.427], [7.292, 1.156, 8.148], [9.656, 6.726, 9.479], [5.41, 6.345, 6.012], [4.37, 6.898, 9.966], [6.736, 7.254, 5.702], [0.265, 10.249, 10.277], [0.376, 8.959, 7.753], [8.032, 5.595, 8.003], [9.531, 3.603, 8.564], [0.558, 3.048, 8.586], [3.46, 4.846, 8.584], [6.916, 9.828, 6.301], [4.009, 3.036, 14.219], [5.764, 0.274, 10.336], [0.179, 8.973, 6.155], [4.008, 6.889, 5.318], [3.392, 2.081, 8.606], [5.607, 4.732, 5.688], [0.827, 4.107, 11.603], [7.649, 8.38, 6.493], [3.836, 6.4, 8.461], [9.908, 4.815, 6.183], [5.872, 1.86, 6.039], [9.533, 9.926, 11.348], [5.21, 6.528, 7.61], [1.372, 7.941, 10.055], [6.038, 3.354, 11.174], [7.77, 8.082, 8.104], [5.736, 6.516, 10.927], [9.716, 8.255, 11.528], [9.162, 8.438, 5.856], [3.307, 0.58, 7.983], [8.134, 6.827, 8.999], [6.092, 2.632, 12.584], [6.112, 4.994, 11.322], [0.934, 4.253, 6.077], [2.333, 3.954, 12.236], [4.21, 3.451, 8.87], [7.154, 0.996, 9.812], [4.242, 0.375, 13.359], [1.023, 9.309, 9.2], [8.277, 6.534, 15.536], [0.987, 2.714, 5.456], [4.607, 3.243, 10.418], [1.383, 4.032, 7.607], [1.86, 5.415, 5.444], [4.829, 0.07, 7.732], [0.962, 3.284, 10.157], [7.178, 2.565, 10.305], [2.594, 0.757, 6.528], [7.766, 3.491, 6.524], [8.106, 6.835, 17.161], [0.278, 0.039, 5.648], [2.464, 6.873, 5.914], [5.494, 7.569, 12.145], [0.528, 1.597, 7.837], [0.09, 7.129, 10.721], [1.073, 1.298, 6.307], [2.198, 4.566, 14.92], [7.065, 4.879, 18.248], [6.928, 3.382, 16.758], [2.436, 8.755, 22.262], [0.966, 8.758, 20.868], [10.294, 3.578, 12.698], [8.937, 8.766, 20.661], [2.438, 1.753, 22.261], [5.932, 6.48, 17.304], [10.16, 1.069, 16.304], [4.007, 6.896, 15.977], [1.291, 0.007, 22.682], [5.005, 10.378, 18.909], [2.437, 5.251, 22.259], [10.354, 3.505, 21.146], [2.196, 2.157, 16.621], [7.691, 5.257, 22.246], [3.735, 7.004, 22.631], [5.1, 7.006, 21.156], [3.595, 3.482, 16.289], [3.734, 0.004, 22.637], [8.95, 3.265, 17.345], [8.059, 10.187, 17.231], [4.962, 6.942, 19.001], [8.937, 1.756, 20.664], [7.525, 2.462, 15.023], [0.969, 5.254, 20.863], [5.098, 0.006, 21.158], [1.622, 5.315, 18.749], [5.398, 4.698, 16.327], [2.262, 9.86, 18.257], [3.512, 8.511, 13.765], [3.683, 8.76, 20.676], [3.114, 4.452, 17.929], [9.454, 7.376, 14.854], [6.997, 1.78, 18.035], [5.627, 8.574, 17.203], [6.213, 8.757, 20.862], [5.101, 3.505, 21.155], [9.085, 5.165, 18.348], [0.096, 3.921, 19.096], [6.215, 1.754, 20.869], [6.482, 10.454, 15.014], [10.356, 7.006, 21.144], [3.989, 8.711, 18.498], [8.988, 7.009, 22.614], [6.544, 0.004, 22.68], [7.69, 8.757, 22.247], [8.941, 5.258, 20.661], [4.895, 7.07, 14.226], [1.29, 3.506, 22.682], [8.986, 0.008, 22.624], [3.687, 1.752, 20.675], [1.755, 10.36, 14.528], [1.649, 0.31, 16.527], [10.288, 0.004, 19.002], [7.692, 1.755, 22.252], [10.352, 0.008, 21.149], [3.735, 3.501, 22.631], [6.062, 0.093, 17.09], [8.989, 1.272, 18.067], [6.215, 5.257, 20.861], [6.546, 3.509, 22.677], [1.293, 7.003, 22.677], [0.416, 5.446, 17.05], [8.985, 3.507, 22.617], [0.593, 8.682, 18.541], [3.687, 5.252, 20.675], [5.742, 1.706, 14.27], [0.969, 1.757, 20.866], [6.546, 7.008, 22.675], [2.2, 7.291, 18.235], [9.897, 3.244, 14.947], [10.294, 6.842, 19.08], [9.476, 10.484, 12.837], [8.955, 9.773, 14.997], [5.188, 2.062, 16.304], [3.725, 10.156, 16.01], [0.444, 8.897, 16.596], [6.738, 6.976, 15.064], [4.331, 9.549, 11.336], [1.564, 6.886, 15.71]]}, "structure_after_r2SCAN": {"cell_angstrom": [10.5, 10.5, 28.0], "elements": "O O Si O Si O Si O O O O Si O Si O O Si O O O O O O Si O O O O Si O O O Si Si Si O O Si O O Si O Si O O Si Si O O Si O Si Si O Si Si O O O O O O O O O O O Si O O Si Si O O Hf Hf O O O Hf Hf O O O O Hf Hf O Hf O Hf Hf O O O O O O O Hf Hf O O O O O O O O O Hf Hf O O O Hf Hf O O Hf O Hf O O O O Hf O Hf Hf O Hf Hf O O O O O Hf O Hf O O O Nd O O Nd O O O O Nd Nd", "tags": "0000110011101101010100000011000010000101101100111010111101000110010010101112212211121221222121112122111121111221121212222122211122211222121212211111111111", "positions_angstrom": [[2.664, 7.051, 7.534], [5.564, 3.476, 8.006], [6.219, 0.589, 7.036], [2.446, 10.055, 8.946], [3.166, 4.319, 13.362], [8.28, 0.026, 10.398], [6.163, 3.412, 6.505], [1.375, 8.033, 5.502], [8.226, 4.858, 15.262], [7.147, 7.012, 10.19], [0.536, 5.77, 11.374], [8.824, 4.387, 7.323], [4.134, 5.58, 13.095], [3.193, 10.008, 14.139], [7.292, 1.156, 8.148], [9.705, 6.759, 9.396], [5.41, 6.345, 6.012], [4.385, 6.94, 9.937], [6.736, 7.254, 5.702], [0.253, 10.265, 10.264], [0.376, 8.959, 7.753], [8.032, 5.595, 8.003], [9.531, 3.603, 8.564], [0.558, 3.048, 8.586], [3.46, 4.846, 8.584], [6.916, 9.828, 6.301], [3.964, 3.041, 13.948], [5.745, 0.315, 10.311], [0.179, 8.973, 6.155], [4.008, 6.889, 5.318], [3.392, 2.081, 8.606], [5.607, 4.732, 5.688], [0.791, 4.116, 11.55], [7.649, 8.38, 6.493], [3.836, 6.4, 8.461], [9.908, 4.815, 6.183], [5.872, 1.86, 6.039], [9.496, 9.938, 11.316], [5.21, 6.528, 7.61], [1.385, 7.959, 10.053], [6.079, 3.396, 11.099], [7.77, 8.082, 8.104], [5.777, 6.559, 10.883], [9.694, 8.269, 11.471], [9.162, 8.438, 5.856], [3.307, 0.58, 7.983], [8.166, 6.833, 8.984], [6.174, 2.683, 12.498], [6.155, 5.031, 11.219], [0.934, 4.253, 6.077], [2.333, 4.035, 12.043], [4.21, 3.451, 8.87], [7.133, 1.008, 9.803], [4.112, 0.383, 13.085], [1.014, 9.321, 9.203], [8.148, 6.466, 15.277], [0.987, 2.714, 5.456], [4.617, 3.265, 10.408], [1.383, 4.032, 7.607], [1.86, 5.415, 5.444], [4.829, 0.07, 7.732], [0.94, 3.257, 10.136], [7.2, 2.597, 10.224], [2.594, 0.757, 6.528], [7.766, 3.491, 6.524], [7.988, 6.824, 16.89], [0.278, 0.039, 5.648], [2.464, 6.873, 5.914], [5.532, 7.662, 12.049], [0.528, 1.597, 7.837], [0.082, 7.146, 10.686], [1.073, 1.298, 6.307], [2.246, 4.672, 14.686], [6.915, 4.862, 17.963], [6.74, 3.34, 16.514], [2.216, 8.704, 21.912], [0.745, 8.706, 20.518], [10.3, 3.563, 12.656], [8.716, 8.715, 20.311], [2.218, 1.702, 21.911], [5.802, 6.436, 17.041], [9.932, 0.988, 16.015], [3.799, 6.959, 15.736], [1.07, -0.045, 22.333], [4.77, 10.316, 18.574], [2.217, 5.2, 21.909], [10.133, 3.453, 20.796], [1.9, 2.164, 16.121], [7.47, 5.205, 21.896], [3.515, 6.952, 22.282], [4.88, 6.954, 20.806], [3.419, 3.421, 16.016], [3.514, -0.047, 22.287], [8.756, 3.182, 17.119], [7.855, 10.131, 17.027], [4.739, 6.882, 18.666], [8.716, 1.704, 20.314], [7.408, 2.37, 14.86], [0.748, 5.202, 20.513], [4.878, -0.046, 20.809], [1.472, 5.229, 18.453], [5.204, 4.676, 16.084], [2.06, 9.789, 17.884], [3.38, 8.528, 13.442], [3.462, 8.708, 20.326], [2.94, 4.27, 17.707], [9.314, 7.302, 14.576], [6.781, 1.741, 17.799], [5.492, 8.525, 16.902], [5.992, 8.705, 20.513], [4.881, 3.453, 20.806], [8.932, 5.124, 18.025], [-0.063, 3.859, 18.763], [5.994, 1.702, 20.519], [6.353, 10.367, 14.745], [10.135, 6.954, 20.795], [3.784, 8.636, 18.107], [8.767, 6.957, 22.264], [6.324, -0.048, 22.331], [7.469, 8.705, 21.898], [8.72, 5.206, 20.311], [4.773, 7.13, 14.049], [1.07, 3.454, 22.333], [8.765, -0.043, 22.274], [3.466, 1.701, 20.325], [1.614, 10.35, 14.214], [1.429, 0.285, 16.189], [10.112, -0.051, 18.674], [7.472, 1.703, 21.902], [10.132, -0.043, 20.799], [3.514, 3.449, 22.282], [5.878, 0.05, 16.834], [8.764, 1.226, 17.845], [5.994, 5.205, 20.512], [6.325, 3.457, 22.327], [1.072, 6.951, 22.327], [0.274, 5.328, 16.71], [8.765, 3.456, 22.267], [0.389, 8.633, 18.208], [3.466, 5.2, 20.326], [5.628, 1.646, 14.042], [0.748, 1.705, 20.517], [6.326, 6.956, 22.326], [1.987, 7.213, 17.873], [9.715, 3.109, 14.822], [10.116, 6.784, 18.732], [9.374, 10.483, 12.801], [8.737, 9.653, 14.857], [5.02, 2.016, 16.035], [3.588, 10.149, 15.716], [0.218, 8.87, 16.261], [6.614, 6.923, 14.82], [4.29, 9.478, 11.206], [1.362, 6.836, 15.472]]}, "notes_on_the_results": {"known_limit": "Where our DFT code holds a lanthanide's 4f shell in the core, it uses pslibrary's PAW files with an added f projector. That projector was set by agreement with VASP, so a repeat in VASP isn't wholly independent. "}, "run_times": ["melt and quench of 2 cells with the learned potential PET-MAD, 64 runs (154 atoms): 2,499 to 5,071 s each on 4 vCPUs (AMD EPYC, Intel Xeon).", "r²SCAN relaxation in our DFT code, 127 runs (154 atoms): 107 to 627 s each on 16 vCPUs (AMD EPYC, Intel Xeon).", "HSE06 single point in our DFT code, 4 runs (154 atoms): 523 to 857 s each on 16 vCPUs (AMD EPYC, Intel Xeon)."]}